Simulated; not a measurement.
{"formula": "Na2NiVS4", "space_group": "P-1", "property": "refractive index and optical absorption", "method": {"name": "r²SCAN by independent particles, moved to HSE06's gap, without excitons, local fields, phonons or spin–orbit coupling", "program": "dft", "known_error": "We have no test on magnets, and in our tests on 54 other crystals with direct gaps over 1.2 eV, it missed the refractive index measured below the gap by 3% on average."}, "notes": ["HSE06 can open a false gap in a magnetic chalcogenide, pnictide or intermetallic compound of V, Cr, Fe, Co or Ni that is really a metal, or make a real gap far too wide: in one of our tests three times the measured one.", "The onsets share the error of HSE06's gap. In our tests on 44 magnetic insulators of 3d metals, HSE06 missed the measured gap, mostly an edge of absorption, by 0.7 eV on average, and was usually too wide.", "Coordinates of k are in the reciprocal axes of the conventional cell.", "The remaining notes are on the crystal's structure and ground state.", "r²SCAN's large moments can open a gap in a chalcogenide or pnictide of Fe, Co or Ni that is really a metal, as FeSe is, though a real gap may also be over twice as wide.", "r²SCAN can choose the wrong magnetic order, or give one to a crystal that really has none."], "caution": "Some of these results are doubtful; see the notes after them.", "structure": {"cell": {"a": 5.368, "b": 6.265, "c": 10.799, "alpha": 89.83, "beta": 82.6, "gamma": 72.83}, "sites": [["Na", "2i", 0.0231, 0.2544, 0.1321], ["Na", "2i", 0.3912, 0.8062, 0.5988], ["Ni", "2i", 0.0507, 0.7233, 0.26], ["V", "2i", 0.4592, 0.27, 0.745], ["S", "2i", 0.1946, 0.9852, 0.345], ["S", "2i", 0.2099, 0.4137, 0.6051], ["S", "2i", 0.2207, 0.1282, 0.8802], ["S", "2i", 0.4174, 0.4717, 0.1726]], "relaxed_in": "r²SCAN", "starting_structure": "a calculated one, made by putting other elements into a structure from the Materials Project or the Crystallography Open Database and relaxing it with the learned potential PET-OMat"}, "values": {"refractive_index_at_long_wavelengths": 2.35, "electronic_permittivity": 5.53, "refractive_index_at_589_nm": 2.59, "refractive_index_at_589_nm_by_polarisation": {"at 20° from c": 2.31, "at 26° from b": 2.5, "along a": 2.94}, "birefringence_at_long_wavelengths": 0.462, "birefringence_at_589_nm": 0.629, "abbe_number": null, "onset_of_direct_absorption_at_1_per_μm_eV": 2.3, "onset_above_band_gap_eV": 0.45, "onset_of_direct_absorption_at_10_per_μm_eV": 2.83, "direct_absorption_at_589_nm_per_μm": 0.58, "efficiency_of_an_ideal_solar_cell_0.5_μm_thick_by_direct_absorption_percent": 16.3}, "ground_state": {"method": "r²SCAN", "program": "dft", "energy_above_hull_meV_per_atom": 27, "magnetic_order": "antiferromagnetic"}, "notes_on_the_results": {"notes": ["Every transition is moved up by 1.47 eV, which makes the least direct gap 1.95 eV, as in HSE06. The band gap in HSE06 is 1.85 eV, and without phonons nothing is absorbed between the two.", "The transition across r²SCAN's least direct gap, at the zone-boundary point k = (0.5, 0.5, 0), is forbidden or nearly so: its Kane energy 2|p|²/m is under 0.01 eV. No transition at that point up to 3.0 eV higher has a mean Kane energy of 1 eV.", "Direct absorption that is under 1 per μm, but can still matter in a thick piece, begins at the least direct gap of 1.95 eV.", "Some polarisation reaches 1 per μm at 1.98 eV, and at 2.58 eV all of them do, a spread of 0.61 eV. The first polarisation lies at 53° from a and the last at 23° from c, 52° apart. In between, the strongest absorption falls back to 1.4 per μm, at 2.16 eV.", "Up to 9 eV, the mean ε₂, smoothed by 0.1 eV, has peaks of 6.9 at 3.7 eV, 7.5 at 4.5 eV, 5.2 at 5.1 eV and 5.3 at 6.3 eV.", "Light of 589 nm lies above the direct gap, so the index there is the real part of a complex one, which we haven't tested and which can change fast with the wavelength. The mean index rises by 0.1976 from 656 to 486 nm, for an Abbe number of 8.1, which doesn't count, since the crystal absorbs at or near those wavelengths.", "Sunlight (AM1.5G) offers 18.3 mA/cm² above the band gap of 1.85 eV, of which a film 500 nm thick on a mirror, with no reflection at its front, absorbs 11.5 by direct transitions. With only the radiative loss of a perfect absorber with that gap, a film's efficiency would be 16.3%. That is as uncertain as the absorption near the edge.", "The shift exceeds the gap that it corrects, so the strength of the absorption near the edge is uncertain. Where that absorption is strong, the index is uncertain too, even at long wavelengths. In a magnet one shift for all transitions is crude, and those within an ion's own shell, which colour many such crystals, are missing.", "The remaining notes are on the crystal's structure and ground state.", "The crystal's relaxation began in space group Fddd with 16 atoms in the primitive cell, and didn't keep that symmetry."]}, "run_times": {"this_property": ["HSE06 single point with band energies (16 atoms, 24 k-points, bands at 5 k-points, spin-polarised): 3.0 min on 16 vCPUs (Intel Xeon).", "r²SCAN single point with independent-particle optics (16 atoms, 120 k-points, 159 bands, k·p interpolation between the k-points, spin-polarised): 3.4 min on 16 vCPUs (Intel Xeon).", "r²SCAN single point with independent-particle optics (16 atoms, 120 k-points, 1 k-point for the optics, 40 empty bands, spin-polarised): 3.4 min on 16 vCPUs (Intel Xeon).", "Together these used 2.6 vCPU-hours."]}}